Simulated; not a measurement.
{"material": "amorphous Zr₁O₁.₂₂N₀.₅₂ on SiGe", "family": "amorphous insulators on silicon, germanium and other cubic channels", "design": {"channel": "SiGe", "host": "Zr", "guest": null, "share": 0.3, "nitrogen": 0.3}, "what": "one periodic stack of amorphous Zr₁O₁.₂₂N₀.₅₂ and SiGe(001), with two interfaces", "formula": "Zr45Ge44N28O64Si44", "method": "A stack is periodic, with two abrupt interfaces on SiGe(001), and has no native oxide, interlayer, hydrogen or fixed charge. The insulator has just enough extra anions to take the electrons of the faces' cut bonds. The channel is an unstrained, ordered cell of eight atoms, and not a random alloy. The insulator was melted and quenched between the faces by the learned potential PET-MAD, with every mass set to 25 u, under restraints that keep the channel whole, its back bonds free of anions, the anions apart and the film unpolarised. Then r²SCAN relaxed it for up to about eight steps at one k-point, with the channel's inner planes held, and lined up the two sides by the potentials at their atoms. The insulator's edges are medians over 6 cells of the glass alone, which PET-MAD quenched and r²SCAN relaxed. They are from PBE0 with 1/ε∞ of exact exchange, in one snapshot of PET-MAD's zero-point and 300 K vibrations. The channel's edges are HSE06's at r²SCAN's lattice, with the valence edge raised as spin–orbit coupling raises r²SCAN's. The code is our DFT code, but for the channel's lattice and spin–orbit shift and the glass's ε∞, which are VASP's.", "check_against_measurements": {"summary": "This method failed its check, against internal photoemission from one group on 12 channels and photoemission from seven groups on silicon. Between channels, a change in the insulator's conduction edge over the channel's valence edge was 0.68 eV off (root mean square), where 0.5 was allowed and predicting no change gives 0.70. A change of insulator was 0.69 eV off for electrons, against 0.64, and 0.87 for holes, against 0.92. Without silica, both were about twice as far off as predicting no change. Against internal photoemission, the conduction edges of insulators other than silica lay 0.5 eV too low on silicon, on average, and 0.5 eV too high on germanium. Barriers for holes were 0.7 eV too high on average, and Al₂O₃'s and HfO₂'s on silicon 0.9 to 2.3 eV too high. Nine of the alloy channels weren't compared, SiGe among them. The channel's gap, which the barrier for electrons subtracts, is unchecked, as are the density, the permittivity and the bonds.", "properties": {}}, "caveats": ["The potential feels no long-range field, and it sets where the ions near the interface end up, and so the interface's dipole. Melting eight pairs again in r²SCAN moved their mean barriers by up to 0.7 eV, and the standard errors leave that out.", "A stack has a gap if r²SCAN gives it over 0.3 eV at its one k-point. The others are averaged in, and the mean is unsound if they are the majority.", "By our own rule, a cell is partly crystallised if its cations' strongest Bragg peak is over half a perfect crystal's. Glassy ones have 0.15 to 0.4 of it, and some lie between.", "The hybrid's gaps of these glasses can miss those of real films by about 2 eV either way. Silica's is 9.9 eV against a measured 8.9 (Afanas'ev and Stesmans, 2000)."], "this_stack": {"electron_barrier_ev": 1.511, "hole_barrier_ev": 1.549, "r2scan_gap_at_one_k_point_ev": 0.477}, "mean_of_all_stacks": {"electron_barrier_ev": 1.036, "hole_barrier_ev": 2.025, "percent_with_a_gap": 100.0}, "partly_crystallised": false, "strongest_bragg_peak_of_the_cations": 0.388, "mean_atom_of_the_channel_faces": {"bonds_to_insulator_anions": 1.75, "bonds_to_insulator_cations": 0.0, "bonds_along_the_face": 0.125, "share_with_under_four_bonds": 0.125}, "largest_force_left_ev_angstrom": 0.094, "quench_ps": 13.8, "structure_from_learned_potential": {"lattice_angstrom": [[11.106, 0.0, 0.0], [0.0, 11.106, 0.0], [0.0, 0.0, 31.559]], "sites_fractional": [["Si", 0.9824, 0.9946, 0.4502], ["Ge", 0.278, 0.2804, 0.4307], ["Si", 0.9812, 0.4733, 0.4417], ["Ge", 0.2981, 0.7985, 0.4376], ["Si", 0.4621, 0.9628, 0.4377], ["Ge", 0.7775, 0.2754, 0.4371], ["Si", 0.4837, 0.4744, 0.4451], ["Ge", 0.7788, 0.7809, 0.4402], ["Si", 0.1176, 0.3797, 0.3939], ["Ge", 0.3794, 0.1176, 0.3935], ["Si", 0.1225, 0.8838, 0.401], ["Ge", 0.3884, 0.6272, 0.3991], ["Si", 0.6223, 0.3797, 0.3971], ["Ge", 0.886, 0.1228, 0.3964], ["Si", 0.6243, 0.8789, 0.3966], ["Ge", 0.8815, 0.6232, 0.3977], ["Si", 0.0047, 0.2469, 0.3514], ["Ge", 0.2402, 0.9994, 0.3518], ["Si", 0.0076, 0.7512, 0.3546], ["Ge", 0.2521, 0.5081, 0.3533], ["Si", 0.507, 0.2512, 0.3524], ["Ge", 0.7486, 0.0054, 0.3528], ["Si", 0.508, 0.7493, 0.3526], ["Ge", 0.7465, 0.5051, 0.353], ["Si", 0.1223, 0.125, 0.3079], ["Ge", 0.3778, 0.375, 0.3079], ["Si", 0.1223, 0.625, 0.3079], ["Ge", 0.3778, 0.875, 0.3079], ["Si", 0.6223, 0.125, 0.3079], ["Ge", 0.8778, 0.375, 0.3079], ["Si", 0.6223, 0.625, 0.3079], ["Ge", 0.8778, 0.875, 0.3079], ["Si", 0.0027, 0.0, 0.2639], ["Ge", 0.2472, 0.25, 0.2639], ["Si", 0.0027, 0.5, 0.2639], ["Ge", 0.2472, 0.75, 0.2639], ["Si", 0.5027, 0.0, 0.2639], ["Ge", 0.7472, 0.25, 0.2639], ["Si", 0.5027, 0.5, 0.2639], ["Ge", 0.7472, 0.75, 0.2639], ["Si", 0.1223, 0.375, 0.2199], ["Ge", 0.3778, 0.125, 0.2199], ["Si", 0.1223, 0.875, 0.2199], ["Ge", 0.3778, 0.625, 0.2199], ["Si", 0.6223, 0.375, 0.2199], ["Ge", 0.8778, 0.125, 0.2199], ["Si", 0.6223, 0.875, 0.2199], ["Ge", 0.8778, 0.625, 0.2199], ["Si", 0.0027, 0.25, 0.176], ["Ge", 0.2472, 0.0, 0.176], ["Si", 0.0027, 0.75, 0.176], ["Ge", 0.2472, 0.5, 0.176], ["Si", 0.5027, 0.25, 0.176], ["Ge", 0.7472, 0.0, 0.176], ["Si", 0.5027, 0.75, 0.176], ["Ge", 0.7472, 0.5, 0.176], ["Si", 0.1223, 0.125, 0.132], ["Ge", 0.3778, 0.375, 0.132], ["Si", 0.1223, 0.625, 0.132], ["Ge", 0.3778, 0.875, 0.132], ["Si", 0.6223, 0.125, 0.132], ["Ge", 0.8778, 0.375, 0.132], ["Si", 0.6223, 0.625, 0.132], ["Ge", 0.8778, 0.875, 0.132], ["Si", 0.9972, 0.0059, 0.0868], ["Ge", 0.2432, 0.2508, 0.0868], ["Si", 0.0029, 0.503, 0.0868], ["Ge", 0.2519, 0.7434, 0.0871], ["Si", 0.4986, 0.0048, 0.0869], ["Ge", 0.744, 0.2495, 0.0874], ["Si", 0.5009, 0.5055, 0.087], ["Ge", 0.7406, 0.7552, 0.0848], ["Si", 0.1271, 0.3816, 0.042], ["Ge", 0.377, 0.1326, 0.0421], ["Si", 0.1251, 0.877, 0.0481], ["Ge", 0.3755, 0.6168, 0.0383], ["Si", 0.6138, 0.3739, 0.0447], ["Ge", 0.869, 0.1293, 0.04], ["Si", 0.6116, 0.8862, 0.0392], ["Ge", 0.8714, 0.6235, 0.0429], ["Si", 0.9857, 0.2728, 0.0], ["Ge", 0.2606, 0.9847, 0.9998], ["Si", 0.0019, 0.7575, 0.0061], ["Ge", 0.2681, 0.4729, 0.9879], ["Si", 0.488, 0.2667, 0.9958], ["Ge", 0.698, 0.0496, 0.9911], ["Si", 0.477, 0.7692, 0.9956], ["Ge", 0.7619, 0.4689, 0.9989], ["O", 0.0864, 0.6736, 0.9765], ["Zr", 0.3478, 0.8309, 0.5406], ["N", 0.4563, 0.5967, 0.6862], ["O", 0.4005, 0.8, 0.6502], ["O", 0.1521, 0.9055, 0.6546], ["O", 0.3206, 0.2441, 0.5415], ["Zr", 0.8289, 0.7576, 0.679], ["Zr", 0.177, 0.0911, 0.6716], ["O", 0.2414, 0.3978, 0.71], ["O", 0.2244, 0.4522, 0.7901], ["O", 0.7731, 0.3197, 0.7065], ["O", 0.5143, 0.7904, 0.547], ["N", 0.0198, 0.0619, 0.497], ["O", 0.6976, 0.7174, 0.4816], ["Zr", 0.8601, 0.6434, 0.8532], ["O", 0.465, 0.2413, 0.8801], ["Zr", 0.6168, 0.6478, 0.5311], ["Zr", 0.3654, 0.5256, 0.7426], ["N", 0.5879, 0.173, 0.9695], ["O", 0.2095, 0.6471, 0.7306], ["O", 0.9298, 0.7579, 0.8069], ["Zr", 0.8306, 0.8839, 0.7696], ["Zr", 0.8847, 0.2237, 0.5221], ["O", 0.2568, 0.735, 0.8985], ["N", 0.2175, 0.0105, 0.9455], ["O", 0.7593, 0.4354, 0.6367], ["N", 0.6769, 0.678, 0.8318], ["O", 0.7031, 0.63, 0.6812], ["O", 0.0272, 0.7575, 0.5454], ["O", 0.554, 0.285, 0.553], ["O", 0.7452, 0.4776, 0.8637], ["N", 0.218, 0.9898, 0.8609], ["O", 0.9708, 0.0073, 0.8858], ["N", 0.7255, 0.9963, 0.9362], ["Zr", 0.8663, 0.8796, 0.9211], ["O", 0.9689, 0.9883, 0.8033], ["Zr", 0.37, 0.6115, 0.6246], ["O", 0.0534, 0.9606, 0.5805], ["O", 0.7278, 0.4826, 0.7644], ["N", 0.3883, 0.355, 0.9667], ["Zr", 0.5529, 0.7641, 0.6918], ["O", 0.8267, 0.3407, 0.5661], ["Zr", 0.4233, 0.4154, 0.5334], ["O", 0.0351, 0.5153, 0.5625], ["Zr", 0.1082, 0.1254, 0.9089], ["N", 0.0189, 0.284, 0.7974], ["O", 0.476, 0.5538, 0.5758], ["O", 0.4604, 0.0121, 0.8895], ["Zr", 0.1503, 0.3748, 0.586], ["O", 0.171, 0.7264, 0.8128], ["O", 0.7701, 0.7288, 0.9067], ["N", 0.5441, 0.3519, 0.6442], ["O", 0.6804, 0.86, 0.6532], ["N", 0.278, 0.4493, 0.6311], ["Zr", 0.564, 0.7961, 0.8017], ["O", 0.7204, 0.1555, 0.8583], ["O", 0.7385, 0.1944, 0.4832], ["Zr", 0.6096, 0.4998, 0.8136], ["Zr", 0.272, 0.8073, 0.6967], ["Zr", 0.116, 0.6296, 0.916], ["O", 0.4852, 0.0236, 0.4838], ["O", 0.7808, 0.8534, 0.5674], ["Zr", 0.3827, 0.3234, 0.669], ["N", 0.2192, 0.254, 0.8749], ["N", 0.0001, 0.758, 0.8868], ["Zr", 0.1274, 0.5104, 0.6758], ["Zr", 0.1408, 0.625, 0.5225], ["N", 0.2215, 0.5069, 0.8781], ["Zr", 0.0836, 0.388, 0.8514], ["Zr", 0.4055, 0.0383, 0.7427], ["Zr", 0.4607, 0.128, 0.5366], ["O", 0.9714, 0.5129, 0.8961], ["N", 0.9398, 0.6905, 0.6338], ["Zr", 0.7018, 0.9836, 0.6015], ["O", 0.0625, 0.2617, 0.5438], ["Zr", 0.9066, 0.1514, 0.8289], ["O", 0.6947, 0.9397, 0.8064], ["Zr", 0.085, 0.7861, 0.6093], ["Zr", 0.8702, 0.3713, 0.7584], ["Zr", 0.6378, 0.4532, 0.6882], ["Zr", 0.1688, 0.2884, 0.7593], ["Zr", 0.6209, 0.6153, 0.9089], ["O", 0.0289, 0.4222, 0.6349], ["N", 0.5328, 0.5186, 0.4927], ["O", 0.2869, 0.1667, 0.782], ["N", 0.8984, 0.363, 0.4634], ["Zr", 0.9177, 0.9148, 0.5339], ["N", 0.8807, 0.364, 0.9772], ["O", 0.4324, 0.7898, 0.8483], ["N", 0.8013, 0.1899, 0.7751], ["N", 0.8846, 0.8833, 0.466], ["Zr", 0.34, 0.1275, 0.8451], ["O", 0.3072, 0.007, 0.5459], ["Zr", 0.845, 0.3899, 0.912], ["O", 0.3498, 0.1487, 0.6889], ["O", 0.5295, 0.7155, 0.9514], ["Zr", 0.6832, 0.2895, 0.6053], ["N", 0.183, 0.1879, 0.616], ["O", 0.569, 0.3215, 0.8062], ["O", 0.2494, 0.7208, 0.5781], ["O", 0.7557, 0.5911, 0.5631], ["O", 0.3749, 0.8678, 0.9781], ["O", 0.0878, 0.195, 0.7108], ["O", 0.9653, 0.524, 0.8122], ["O", 0.0093, 0.4809, 0.7291], ["Zr", 0.7488, 0.1309, 0.7039], ["O", 0.8239, 0.0779, 0.5565], ["O", 0.1917, 0.6714, 0.6519], ["Zr", 0.6304, 0.1595, 0.799], ["O", 0.066, 0.5567, 0.471], ["Zr", 0.326, 0.901, 0.9071], ["N", 0.4436, 0.8534, 0.7353], ["N", 0.4593, 0.6048, 0.7911], ["O", 0.9486, 0.7421, 0.7287], ["O", 0.4736, 0.3844, 0.7241], ["O", 0.6877, 0.7854, 0.7426], ["N", 0.6999, 0.4952, 0.946], ["Zr", 0.0504, 0.6371, 0.7699], ["Zr", 0.3563, 0.3789, 0.901], ["Zr", 0.152, 0.105, 0.5581], ["O", 0.2391, 0.9701, 0.724], ["O", 0.9239, 0.855, 0.9786], ["O", 0.5447, 0.0414, 0.5813], ["N", 0.7316, 0.1369, 0.6398], ["N", 0.9592, 0.2661, 0.881], ["O", 0.0615, 0.2004, 0.9645], ["N", 0.3803, 0.3667, 0.461], ["N", 0.265, 0.7495, 0.4915], ["Zr", 0.0721, 0.8732, 0.8422], ["O", 0.4757, 0.5222, 0.8756], ["O", 0.5861, 0.1089, 0.7322], ["Zr", 0.8803, 0.5235, 0.5984], ["Zr", 0.3276, 0.6371, 0.8421], ["Zr", 0.6014, 0.1126, 0.9063], ["O", 0.4722, 0.0504, 0.8037], ["O", 0.8393, 0.9685, 0.7127], ["O", 0.252, 0.482, 0.5407]]}, "structure_after_r2scan": {"lattice_angstrom": [[11.106, 0.0, 0.0], [0.0, 11.106, 0.0], [0.0, 0.0, 31.559]], "sites_fractional": [["Si", 0.9812, 0.991, 0.4518], ["Ge", 0.2857, 0.2849, 0.4311], ["Si", 0.9857, 0.4717, 0.4426], ["Ge", 0.2996, 0.8013, 0.4405], ["Si", 0.4635, 0.965, 0.4399], ["Ge", 0.78, 0.2784, 0.4397], ["Si", 0.4871, 0.4785, 0.4488], ["Ge", 0.7772, 0.7781, 0.4397], ["Si", 0.1202, 0.3778, 0.3944], ["Ge", 0.3807, 0.1167, 0.3947], ["Si", 0.1227, 0.882, 0.4005], ["Ge", 0.3873, 0.6276, 0.3995], ["Si", 0.624, 0.3811, 0.3977], ["Ge", 0.8861, 0.1224, 0.3964], ["Si", 0.6236, 0.8789, 0.3978], ["Ge", 0.8819, 0.6209, 0.3988], ["Si", 0.0056, 0.2471, 0.3516], ["Ge", 0.2412, 0.9997, 0.352], ["Si", 0.006, 0.7498, 0.355], ["Ge", 0.253, 0.5066, 0.3538], ["Si", 0.507, 0.2521, 0.3534], ["Ge", 0.7476, 0.0039, 0.3532], ["Si", 0.5076, 0.7499, 0.3529], ["Ge", 0.7481, 0.5046, 0.353], ["Si", 0.1223, 0.125, 0.3079], ["Ge", 0.3778, 0.375, 0.3079], ["Si", 0.1223, 0.625, 0.3079], ["Ge", 0.3778, 0.875, 0.3079], ["Si", 0.6223, 0.125, 0.3079], ["Ge", 0.8778, 0.375, 0.3079], ["Si", 0.6223, 0.625, 0.3079], ["Ge", 0.8778, 0.875, 0.3079], ["Si", 0.0027, 0.0, 0.2639], ["Ge", 0.2472, 0.25, 0.2639], ["Si", 0.0027, 0.5, 0.2639], ["Ge", 0.2472, 0.75, 0.2639], ["Si", 0.5027, 0.0, 0.2639], ["Ge", 0.7472, 0.25, 0.2639], ["Si", 0.5027, 0.5, 0.2639], ["Ge", 0.7472, 0.75, 0.2639], ["Si", 0.1223, 0.375, 0.2199], ["Ge", 0.3778, 0.125, 0.2199], ["Si", 0.1223, 0.875, 0.2199], ["Ge", 0.3778, 0.625, 0.2199], ["Si", 0.6223, 0.375, 0.2199], ["Ge", 0.8778, 0.125, 0.2199], ["Si", 0.6223, 0.875, 0.2199], ["Ge", 0.8778, 0.625, 0.2199], ["Si", 0.0027, 0.25, 0.176], ["Ge", 0.2472, 0.0, 0.176], ["Si", 0.0027, 0.75, 0.176], ["Ge", 0.2472, 0.5, 0.176], ["Si", 0.5027, 0.25, 0.176], ["Ge", 0.7472, 0.0, 0.176], ["Si", 0.5027, 0.75, 0.176], ["Ge", 0.7472, 0.5, 0.176], ["Si", 0.1223, 0.125, 0.132], ["Ge", 0.3778, 0.375, 0.132], ["Si", 0.1223, 0.625, 0.132], ["Ge", 0.3778, 0.875, 0.132], ["Si", 0.6223, 0.125, 0.132], ["Ge", 0.8778, 0.375, 0.132], ["Si", 0.6223, 0.625, 0.132], ["Ge", 0.8778, 0.875, 0.132], ["Si", 0.9982, 0.0024, 0.0867], ["Ge", 0.2477, 0.2469, 0.0876], ["Si", 0.0013, 0.5035, 0.0876], ["Ge", 0.2507, 0.7442, 0.0882], ["Si", 0.4992, 0.0017, 0.0876], ["Ge", 0.747, 0.2462, 0.0882], ["Si", 0.5052, 0.5007, 0.0882], ["Ge", 0.7432, 0.7526, 0.0851], ["Si", 0.1157, 0.3703, 0.0444], ["Ge", 0.3759, 0.124, 0.0423], ["Si", 0.1236, 0.8714, 0.0471], ["Ge", 0.384, 0.624, 0.0415], ["Si", 0.6179, 0.3696, 0.0457], ["Ge", 0.8691, 0.124, 0.04], ["Si", 0.6135, 0.8831, 0.0401], ["Ge", 0.8698, 0.6181, 0.0421], ["Si", 0.9821, 0.2646, 0.9993], ["Ge", 0.2588, 0.9775, 1.0], ["Si", 0.0063, 0.7445, 0.0056], ["Ge", 0.2893, 0.4485, 0.0071], ["Si", 0.4926, 0.2579, 0.9994], ["Ge", 0.6979, 0.0438, 0.9931], ["Si", 0.4808, 0.7693, 0.9958], ["Ge", 0.7625, 0.4608, 0.9989], ["O", 0.0929, 0.6546, 0.9777], ["Zr", 0.3506, 0.8365, 0.544], ["N", 0.4252, 0.6179, 0.6884], ["O", 0.4011, 0.8111, 0.6492], ["O", 0.1476, 0.8951, 0.6565], ["O", 0.3248, 0.2597, 0.5484], ["Zr", 0.8242, 0.7404, 0.6795], ["Zr", 0.1794, 0.0823, 0.6738], ["O", 0.2512, 0.3937, 0.7151], ["O", 0.2049, 0.4486, 0.7982], ["O", 0.7929, 0.3039, 0.7068], ["O", 0.5153, 0.7925, 0.5521], ["N", 0.0155, 0.0551, 0.4989], ["O", 0.6991, 0.7199, 0.4827], ["Zr", 0.8519, 0.6344, 0.8511], ["O", 0.4652, 0.2334, 0.8845], ["Zr", 0.6278, 0.6569, 0.5344], ["Zr", 0.3652, 0.5316, 0.7417], ["N", 0.5903, 0.1679, 0.9716], ["O", 0.2032, 0.6403, 0.7321], ["O", 0.934, 0.7463, 0.8067], ["Zr", 0.8292, 0.8669, 0.7696], ["Zr", 0.8875, 0.2106, 0.5227], ["O", 0.2481, 0.732, 0.8986], ["N", 0.2169, 0.0041, 0.9459], ["O", 0.7697, 0.4222, 0.6376], ["N", 0.6787, 0.6679, 0.827], ["O", 0.6893, 0.6172, 0.6814], ["O", 0.0248, 0.7485, 0.5461], ["O", 0.56, 0.285, 0.5537], ["O", 0.7365, 0.4711, 0.8644], ["N", 0.219, 0.9851, 0.8613], ["O", 0.971, 0.9997, 0.8866], ["N", 0.725, 0.9882, 0.939], ["Zr", 0.8615, 0.8714, 0.9204], ["O", 0.9671, 0.9754, 0.8041], ["Zr", 0.3634, 0.6094, 0.624], ["O", 0.0425, 0.9493, 0.5825], ["O", 0.7241, 0.4652, 0.7615], ["N", 0.3839, 0.3516, 0.9724], ["Zr", 0.5506, 0.7632, 0.6915], ["O", 0.8319, 0.3273, 0.567], ["Zr", 0.4354, 0.4228, 0.5377], ["O", 0.0451, 0.5054, 0.5625], ["Zr", 0.1078, 0.1181, 0.9097], ["N", 0.0209, 0.2697, 0.7999], ["O", 0.488, 0.5535, 0.5802], ["O", 0.4621, 0.0035, 0.8912], ["Zr", 0.1641, 0.365, 0.5849], ["O", 0.1691, 0.7115, 0.8158], ["O", 0.7629, 0.7211, 0.9053], ["N", 0.5571, 0.3347, 0.6483], ["O", 0.6829, 0.8505, 0.6524], ["N", 0.286, 0.4403, 0.6343], ["Zr", 0.5583, 0.7914, 0.8007], ["O", 0.7203, 0.1427, 0.86], ["O", 0.7402, 0.1906, 0.4839], ["Zr", 0.6072, 0.4901, 0.8114], ["Zr", 0.2758, 0.7965, 0.6962], ["Zr", 0.1039, 0.6298, 0.9152], ["O", 0.4827, 0.0239, 0.4866], ["O", 0.7688, 0.8388, 0.5641], ["Zr", 0.3936, 0.3191, 0.6725], ["N", 0.221, 0.2486, 0.8773], ["N", 0.9917, 0.7527, 0.8863], ["Zr", 0.1322, 0.4963, 0.6766], ["Zr", 0.1446, 0.6223, 0.5236], ["N", 0.2207, 0.4982, 0.887], ["Zr", 0.0874, 0.3816, 0.8529], ["Zr", 0.4077, 0.0324, 0.744], ["Zr", 0.4568, 0.1345, 0.5387], ["O", 0.9679, 0.5064, 0.895], ["N", 0.9352, 0.677, 0.6337], ["Zr", 0.6958, 0.9724, 0.6008], ["O", 0.0638, 0.2523, 0.5462], ["Zr", 0.9088, 0.1389, 0.8302], ["O", 0.693, 0.9288, 0.806], ["Zr", 0.0809, 0.7768, 0.6115], ["Zr", 0.8777, 0.3589, 0.7614], ["Zr", 0.6615, 0.4348, 0.6916], ["Zr", 0.169, 0.2825, 0.7615], ["Zr", 0.6183, 0.6041, 0.9094], ["O", 0.039, 0.4109, 0.6344], ["N", 0.5357, 0.5288, 0.4955], ["O", 0.2906, 0.1645, 0.7843], ["N", 0.9014, 0.3625, 0.465], ["Zr", 0.9122, 0.9009, 0.5342], ["N", 0.8812, 0.3588, 0.9764], ["O", 0.4336, 0.7781, 0.8506], ["N", 0.803, 0.1825, 0.7776], ["N", 0.8851, 0.8784, 0.4652], ["Zr", 0.3425, 0.1221, 0.8464], ["O", 0.3047, 0.0129, 0.5474], ["Zr", 0.8428, 0.3816, 0.9107], ["O", 0.3525, 0.1463, 0.6913], ["O", 0.5303, 0.7071, 0.953], ["Zr", 0.6878, 0.277, 0.6063], ["N", 0.1813, 0.175, 0.6178], ["O", 0.5673, 0.3092, 0.8088], ["O", 0.2496, 0.7237, 0.5795], ["O", 0.7613, 0.5773, 0.563], ["O", 0.3748, 0.8623, 0.979], ["O", 0.0935, 0.1887, 0.7132], ["O", 0.9508, 0.5088, 0.811], ["O", 0.0172, 0.4621, 0.7306], ["Zr", 0.7537, 0.1185, 0.7042], ["O", 0.8216, 0.0649, 0.557], ["O", 0.1882, 0.661, 0.652], ["Zr", 0.6326, 0.1485, 0.8001], ["O", 0.0725, 0.5541, 0.4716], ["Zr", 0.3253, 0.894, 0.9068], ["N", 0.449, 0.847, 0.7386], ["N", 0.4545, 0.596, 0.7935], ["O", 0.9412, 0.7213, 0.7291], ["O", 0.487, 0.3994, 0.7237], ["O", 0.6872, 0.7765, 0.7409], ["N", 0.6959, 0.4861, 0.947], ["Zr", 0.0494, 0.6217, 0.7711], ["Zr", 0.3564, 0.3701, 0.904], ["Zr", 0.1424, 0.092, 0.5622], ["O", 0.2453, 0.9613, 0.7245], ["O", 0.9292, 0.8375, 0.9762], ["O", 0.5424, 0.046, 0.5824], ["N", 0.7354, 0.1208, 0.6402], ["N", 0.9592, 0.2583, 0.8826], ["O", 0.0651, 0.1933, 0.9659], ["N", 0.387, 0.3677, 0.463], ["N", 0.2694, 0.7533, 0.4942], ["Zr", 0.0718, 0.8641, 0.8419], ["O", 0.4707, 0.5125, 0.878], ["O", 0.5895, 0.1026, 0.7333], ["Zr", 0.8873, 0.5077, 0.5975], ["Zr", 0.3269, 0.627, 0.8449], ["Zr", 0.6021, 0.1037, 0.908], ["O", 0.4728, 0.04, 0.8052], ["O", 0.8423, 0.9585, 0.7146], ["O", 0.2645, 0.4911, 0.5449]]}, "definitions": "The barrier for holes is the channel's valence edge less the insulator's, and that for electrons is the insulator's conduction edge less the channel's. By our own rule, the glass's valence edge passes over one filled level for every 20 anions, which in oxides usually puts it 0.2 to 0.7 eV under the highest, and with nitrogen can put it further. Its conduction edge passes over up to as many empty levels that are spread over fewer than ten atoms.", "run_times": ["r²SCAN and HSE06 on the channel's crystal in our DFT code (8 atoms): 40 s on 16 vCPUs (AMD EPYC).", "melt, quench and vibrations of the glass with PET-MAD, 6 runs (104 atoms): 971 to 1,063 s each on 4 vCPUs (Intel Xeon).", "r²SCAN relaxation of the glass in our DFT code, 6 runs (104 atoms): 170 to 737 s each on 16 vCPUs (AMD EPYC, Intel Xeon).", "levels of the glass in our DFT code, once with HSE06 and twice with dielectric-dependent PBE0, 6 runs (104 atoms): 196 to 288 s each on 16 vCPUs (AMD EPYC).", "melt and quench of the insulator on the channel with PET-MAD, 10 runs (225 atoms): 432 to 1,159 s each on 16 vCPUs (AMD EPYC, Intel Xeon).", "r²SCAN relaxation of the stack in our DFT code, 10 runs (225 atoms): 175 to 438 s each on 16 vCPUs (AMD EPYC, Intel Xeon)."]}